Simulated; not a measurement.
{"series": "Responses to fields and strains: Al0.75Sc0.25N with n Zn on cation sites and n Si on cation sites, in a cell of 48 formula units, stress-free", "what_changes": "the number n", "about": "These values are gathered from the members' own records, and the series may have further members that aren't given here. A pair of members is compared in the methods that have both. The methods disagree on it if two put it in opposite orders, each by more than any stated margin, and it's otherwise too close to tell if one is within that margin. Signs are counted likewise. A percentage is null where the mean size is within the margin. Agreement between methods doesn't show that they're right.", "quantities": [{"quantity": "the wurtzite phase's static permittivity along c", "methods_and_checks": ["DFT, for one domain at 0 K, from structures that the learned potential PET-MAD proposed. Each functional has its own relaxations. Against measurements, the static permittivity of stress-free cells in r²SCAN+rVV10 had errors of −35 to +15% (9 values) in AlN and its alloys."], "members": [{"member": "n = 0 (Al36Sc12N48)", "r²SCAN+rVV10": 11.97, "r²SCAN": 11.98, "PBEsol": 12.8, "LDA": 12.58, "HSE06": 11.86}, {"member": "n = 1 (Al34Sc12SiZnN48)", "r²SCAN+rVV10": 11.96, "r²SCAN": 11.98, "PBEsol": 12.78, "LDA": 12.55, "HSE06": 11.84}, {"member": "n = 2 (Al32Sc12Si2Zn2N48)", "r²SCAN+rVV10": 12.22, "r²SCAN": 12.24, "PBEsol": 13.07, "LDA": 12.83, "HSE06": 12.1}, {"member": "n = 4 (Al28Sc12Si4Zn4N48)", "r²SCAN+rVV10": 12.7, "r²SCAN": 12.75, "PBEsol": 13.58, "LDA": 13.31, "HSE06": 12.58}], "agreement": {"margin": 0.05, "all methods": {"on_each_member's_sign": {"agree": 4, "disagree": 0}, "on_each_pair's_order": {"agree": 5, "disagree": 0, "too_close_to_tell": 1}}, "r²SCAN against r²SCAN+rVV10": {"on_each_member's_sign": {"agree": 4, "disagree": 0}, "on_each_pair's_order": {"agree": 5, "disagree": 0, "too_close_to_tell": 1}, "mean_difference": 0.025, "mean_absolute_difference_as_percent_of_the_mean_size": 0.2, "mean_absolute_difference_in_changes_between_members_as_percent_of_their_mean_size": 4.9}, "PBEsol against r²SCAN+rVV10": {"on_each_member's_sign": {"agree": 4, "disagree": 0}, "on_each_pair's_order": {"agree": 5, "disagree": 0, "too_close_to_tell": 1}, "mean_difference": 0.845, "mean_absolute_difference_as_percent_of_the_mean_size": 6.9, "mean_absolute_difference_in_changes_between_members_as_percent_of_their_mean_size": 8.1}, "LDA against r²SCAN+rVV10": {"on_each_member's_sign": {"agree": 4, "disagree": 0}, "on_each_pair's_order": {"agree": 5, "disagree": 0, "too_close_to_tell": 1}, "mean_difference": 0.605, "mean_absolute_difference_as_percent_of_the_mean_size": 5.0, "mean_absolute_difference_in_changes_between_members_as_percent_of_their_mean_size": 2.4}, "HSE06 against r²SCAN+rVV10": {"on_each_member's_sign": {"agree": 4, "disagree": 0}, "on_each_pair's_order": {"agree": 5, "disagree": 0, "too_close_to_tell": 1}, "mean_difference": -0.118, "mean_absolute_difference_as_percent_of_the_mean_size": 1.0, "mean_absolute_difference_in_changes_between_members_as_percent_of_their_mean_size": 1.2}}}, {"quantity": "the wurtzite phase's e33, in C/m²", "methods_and_checks": ["DFT, for one domain at 0 K, from structures that the learned potential PET-MAD proposed. Each functional has its own relaxations. Against measurements, the constants e of stress-free cells in r²SCAN+rVV10 had errors of −13 to +24% (14 values) in AlN and its alloys."], "members": [{"member": "n = 0 (Al36Sc12N48)", "r²SCAN+rVV10": 2.25, "r²SCAN": 2.17, "PBEsol": 2.36, "LDA": 2.49, "HSE06": 2.27}, {"member": "n = 1 (Al34Sc12SiZnN48)", "r²SCAN+rVV10": 2.14, "r²SCAN": 2.07, "PBEsol": 2.25, "LDA": 2.37, "HSE06": 2.16}, {"member": "n = 2 (Al32Sc12Si2Zn2N48)", "r²SCAN+rVV10": 2.2, "r²SCAN": 2.12, "PBEsol": 2.31, "LDA": 2.44, "HSE06": 2.21}, {"member": "n = 4 (Al28Sc12Si4Zn4N48)", "r²SCAN+rVV10": 2.13, "r²SCAN": 2.05, "PBEsol": 2.24, "LDA": 2.36, "HSE06": 2.13}], "agreement": {"margin": 0.015, "all methods": {"on_each_member's_sign": {"agree": 4, "disagree": 0}, "on_each_pair's_order": {"agree": 5, "disagree": 0, "too_close_to_tell": 1}}, "r²SCAN against r²SCAN+rVV10": {"on_each_member's_sign": {"agree": 4, "disagree": 0}, "on_each_pair's_order": {"agree": 5, "disagree": 0, "too_close_to_tell": 1}, "mean_difference": -0.0775, "mean_absolute_difference_as_percent_of_the_mean_size": 3.6, "mean_absolute_difference_in_changes_between_members_as_percent_of_their_mean_size": 7.1}, "PBEsol against r²SCAN+rVV10": {"on_each_member's_sign": {"agree": 4, "disagree": 0}, "on_each_pair's_order": {"agree": 5, "disagree": 0, "too_close_to_tell": 1}, "mean_difference": 0.11, "mean_absolute_difference_as_percent_of_the_mean_size": 5.0, "mean_absolute_difference_in_changes_between_members_as_percent_of_their_mean_size": 0.0}, "LDA against r²SCAN+rVV10": {"on_each_member's_sign": {"agree": 4, "disagree": 0}, "on_each_pair's_order": {"agree": 5, "disagree": 0, "too_close_to_tell": 1}, "mean_difference": 0.235, "mean_absolute_difference_as_percent_of_the_mean_size": 10.8, "mean_absolute_difference_in_changes_between_members_as_percent_of_their_mean_size": 9.5}, "HSE06 against r²SCAN+rVV10": {"on_each_member's_sign": {"agree": 4, "disagree": 0}, "on_each_pair's_order": {"agree": 5, "disagree": 0, "too_close_to_tell": 1}, "mean_difference": 0.0125, "mean_absolute_difference_as_percent_of_the_mean_size": 0.6, "mean_absolute_difference_in_changes_between_members_as_percent_of_their_mean_size": 16.7}}}, {"quantity": "the wurtzite phase's d33 with its plane clamped, in pm/V", "methods_and_checks": ["DFT, for one domain at 0 K, from structures that the learned potential PET-MAD proposed. Each functional has its own relaxations. Against measurements, the constants d of stress-free cells in r²SCAN+rVV10 had errors of −22 to +28% (9 values) in AlN and its alloys."], "members": [{"member": "n = 0 (Al36Sc12N48)", "r²SCAN+rVV10": 9.06, "r²SCAN": 8.66, "PBEsol": 10.55, "LDA": 10.84, "HSE06": 9.2}, {"member": "n = 1 (Al34Sc12SiZnN48)", "r²SCAN+rVV10": 8.4, "r²SCAN": 8.04, "PBEsol": 9.73, "LDA": 9.96, "HSE06": 8.51}, {"member": "n = 2 (Al32Sc12Si2Zn2N48)", "r²SCAN+rVV10": 8.78, "r²SCAN": 8.39, "PBEsol": 10.18, "LDA": 10.46, "HSE06": 8.87}, {"member": "n = 4 (Al28Sc12Si4Zn4N48)", "r²SCAN+rVV10": 8.32, "r²SCAN": 7.98, "PBEsol": 9.65, "LDA": 9.83, "HSE06": 8.41}], "agreement": {"margin": 0.05, "all methods": {"on_each_member's_sign": {"agree": 4, "disagree": 0}, "on_each_pair's_order": {"agree": 6, "disagree": 0}}, "r²SCAN against r²SCAN+rVV10": {"on_each_member's_sign": {"agree": 4, "disagree": 0}, "on_each_pair's_order": {"agree": 6, "disagree": 0}, "mean_difference": -0.373, "mean_absolute_difference_as_percent_of_the_mean_size": 4.3, "mean_absolute_difference_in_changes_between_members_as_percent_of_their_mean_size": 8.1}, "PBEsol against r²SCAN+rVV10": {"on_each_member's_sign": {"agree": 4, "disagree": 0}, "on_each_pair's_order": {"agree": 6, "disagree": 0}, "mean_difference": 1.39, "mean_absolute_difference_as_percent_of_the_mean_size": 16.1, "mean_absolute_difference_in_changes_between_members_as_percent_of_their_mean_size": 21.2}, "LDA against r²SCAN+rVV10": {"on_each_member's_sign": {"agree": 4, "disagree": 0}, "on_each_pair's_order": {"agree": 6, "disagree": 0}, "mean_difference": 1.63, "mean_absolute_difference_as_percent_of_the_mean_size": 18.9, "mean_absolute_difference_in_changes_between_members_as_percent_of_their_mean_size": 35.8}, "HSE06 against r²SCAN+rVV10": {"on_each_member's_sign": {"agree": 4, "disagree": 0}, "on_each_pair's_order": {"agree": 6, "disagree": 0}, "mean_difference": 0.107, "mean_absolute_difference_as_percent_of_the_mean_size": 1.2, "mean_absolute_difference_in_changes_between_members_as_percent_of_their_mean_size": 6.5}}}, {"quantity": "the wurtzite phase's thickness coupling kt², in %", "methods_and_checks": ["DFT, for one domain at 0 K, from structures that the learned potential PET-MAD proposed. Each functional has its own relaxations. Against measurements, the coupling of stress-free cells in r²SCAN+rVV10 had errors of −4 to +94% (7 values) in AlN and its alloys."], "members": [{"member": "n = 0 (Al36Sc12N48)", "r²SCAN+rVV10": 16.1, "r²SCAN": 15.0, "PBEsol": 18.0, "LDA": 19.5, "HSE06": 16.6}, {"member": "n = 1 (Al34Sc12SiZnN48)", "r²SCAN+rVV10": 14.5, "r²SCAN": 13.6, "PBEsol": 16.2, "LDA": 17.5, "HSE06": 14.9}, {"member": "n = 2 (Al32Sc12Si2Zn2N48)", "r²SCAN+rVV10": 15.1, "r²SCAN": 14.1, "PBEsol": 16.9, "LDA": 18.3, "HSE06": 15.4}, {"member": "n = 4 (Al28Sc12Si4Zn4N48)", "r²SCAN+rVV10": 13.6, "r²SCAN": 12.6, "PBEsol": 15.3, "LDA": 16.5, "HSE06": 13.9}], "agreement": {"margin": 0.15, "all methods": {"on_each_member's_sign": {"agree": 4, "disagree": 0}, "on_each_pair's_order": {"agree": 6, "disagree": 0}}, "r²SCAN against r²SCAN+rVV10": {"on_each_member's_sign": {"agree": 4, "disagree": 0}, "on_each_pair's_order": {"agree": 6, "disagree": 0}, "mean_difference": -1.0, "mean_absolute_difference_as_percent_of_the_mean_size": 6.7, "mean_absolute_difference_in_changes_between_members_as_percent_of_their_mean_size": 7.4}, "PBEsol against r²SCAN+rVV10": {"on_each_member's_sign": {"agree": 4, "disagree": 0}, "on_each_pair's_order": {"agree": 6, "disagree": 0}, "mean_difference": 1.77, "mean_absolute_difference_as_percent_of_the_mean_size": 12.0, "mean_absolute_difference_in_changes_between_members_as_percent_of_their_mean_size": 8.6}, "LDA against r²SCAN+rVV10": {"on_each_member's_sign": {"agree": 4, "disagree": 0}, "on_each_pair's_order": {"agree": 6, "disagree": 0}, "mean_difference": 3.12, "mean_absolute_difference_as_percent_of_the_mean_size": 21.1, "mean_absolute_difference_in_changes_between_members_as_percent_of_their_mean_size": 21.0}, "HSE06 against r²SCAN+rVV10": {"on_each_member's_sign": {"agree": 4, "disagree": 0}, "on_each_pair's_order": {"agree": 6, "disagree": 0}, "mean_difference": 0.375, "mean_absolute_difference_as_percent_of_the_mean_size": 2.5, "mean_absolute_difference_in_changes_between_members_as_percent_of_their_mean_size": 8.6}}}, {"quantity": "the wurtzite phase's C33, in GPa", "methods_and_checks": ["DFT, for one domain at 0 K, from structures that the learned potential PET-MAD proposed. Each functional has its own relaxations. Against measurements, the stiffness of stress-free cells in r²SCAN+rVV10 had errors of −16 to +14% (19 values) in AlN and its alloys."], "members": [{"member": "n = 0 (Al36Sc12N48)", "r²SCAN+rVV10": 248.0, "r²SCAN": 251.0, "PBEsol": 224.0, "LDA": 230.0, "HSE06": 246.0}, {"member": "n = 1 (Al34Sc12SiZnN48)", "r²SCAN+rVV10": 255.0, "r²SCAN": 257.0, "PBEsol": 231.0, "LDA": 238.0, "HSE06": 254.0}, {"member": "n = 2 (Al32Sc12Si2Zn2N48)", "r²SCAN+rVV10": 250.0, "r²SCAN": 252.0, "PBEsol": 227.0, "LDA": 233.0, "HSE06": 249.0}, {"member": "n = 4 (Al28Sc12Si4Zn4N48)", "r²SCAN+rVV10": 256.0, "r²SCAN": 257.0, "PBEsol": 233.0, "LDA": 240.0, "HSE06": 253.0}], "agreement": {"margin": 1.5, "all methods": {"on_each_member's_sign": {"agree": 4, "disagree": 0}, "on_each_pair's_order": {"agree": 4, "disagree": 0, "too_close_to_tell": 2}}, "r²SCAN against r²SCAN+rVV10": {"on_each_member's_sign": {"agree": 4, "disagree": 0}, "on_each_pair's_order": {"agree": 4, "disagree": 0, "too_close_to_tell": 2}, "mean_difference": 2.0, "mean_absolute_difference_as_percent_of_the_mean_size": 0.8, "mean_absolute_difference_in_changes_between_members_as_percent_of_their_mean_size": 20.7}, "PBEsol against r²SCAN+rVV10": {"on_each_member's_sign": {"agree": 4, "disagree": 0}, "on_each_pair's_order": {"agree": 5, "disagree": 0, "too_close_to_tell": 1}, "mean_difference": -23.5, "mean_absolute_difference_as_percent_of_the_mean_size": 9.3, "mean_absolute_difference_in_changes_between_members_as_percent_of_their_mean_size": 13.8}, "LDA against r²SCAN+rVV10": {"on_each_member's_sign": {"agree": 4, "disagree": 0}, "on_each_pair's_order": {"agree": 5, "disagree": 0, "too_close_to_tell": 1}, "mean_difference": -17.0, "mean_absolute_difference_as_percent_of_the_mean_size": 6.7, "mean_absolute_difference_in_changes_between_members_as_percent_of_their_mean_size": 20.7}, "HSE06 against r²SCAN+rVV10": {"on_each_member's_sign": {"agree": 4, "disagree": 0}, "on_each_pair's_order": {"agree": 5, "disagree": 0, "too_close_to_tell": 1}, "mean_difference": -1.75, "mean_absolute_difference_as_percent_of_the_mean_size": 0.7, "mean_absolute_difference_in_changes_between_members_as_percent_of_their_mean_size": 24.1}}}]}